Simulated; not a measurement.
{"formula": "MgFe2Rh4Al", "space_group": "P4/mmm", "property": "orbital make-up of the electronic states", "method": {"name": "r²SCAN, with Löwdin's projections of the states", "program": "our DFT code", "known_error": "In our tests on 61 crystals, our DFT code and VASP agreed within 0.05 eV on a centre and 1 point on a share nine times in ten, but another choice of orbitals often changes a share by 10 to 60% of itself, and typically moves a centre by 0.1 eV, or by 0.3 for an early metal's d and 0.7 for a metal's p."}, "notes": ["Our DFT code projects the states on free atoms' orbitals, made orthogonal by Löwdin's method, and our own script averages over energy, so counts and shares are approximate.", "A shell's centre is the mean energy of the middle 80% of its filled states, over all its element's atoms, and its marks are the means around their 10% and 90% points. Its count includes its share of the bonds, so a formally empty shell has one too.", "Energies are from the Fermi level, and states are counted down to −12 eV, or −17 for Al 3p. A shell may have gaps between its marks, so its centre is a mean and needn't be a level. Weight in a distant band can pull a mark far out, and the centre too.", "Densities of states are of both spins, and are converged to about 5%, except beside narrow peaks and in dips. Those at the Fermi level are averaged over about 0.1 eV, so beside a steep edge they take in its tail.", "The rest of the states lies in shells that aren't named, such as most elements' outer s, or in no orbital, as between the atoms. Most metals' empty p shells aren't projected on, so their neighbours' counts and shares take in part of that weight.", "The remaining notes are on the crystal's structure and ground state.", "r²SCAN can give a metal moments that are too large, or that the real one lacks, and can choose the wrong order."], "structure": {"cell": {"a": 4.245, "c": 6.023}, "sites": [["Mg", "1a", 0, 0, 0], ["Fe", "1b", 0, 0, 0.5], ["Fe", "1c", 0.5, 0.5, 0], ["Rh", "4i", 0, 0.5, 0.256], ["Al", "1d", 0.5, 0.5, 0.5]], "relaxed_in": "r²SCAN", "starting_structure": "a calculated one from the Open Quantum Materials Database"}, "values": {"filled_shells": {"Fe 3d": {"electrons_per_atom": 6.4, "centre_eV": -3.9, "lower_mark_eV": -5.4, "upper_mark_eV": -1.5}, "Rh 4d": {"electrons_per_atom": 8.5, "centre_eV": -2.8, "lower_mark_eV": -5.0, "upper_mark_eV": -1.2}, "Al 3p": {"electrons_per_atom": 2.3, "centre_eV": -3.91, "lower_mark_eV": -6.2, "upper_mark_eV": -1.0}}, "states_at_the_fermi_level_per_eV_per_atom": 0.098, "mean_states_per_eV_per_atom_in_ranges_from_the_fermi_level": {"−1.5 to 0 eV": 0.73, "−0.3 to 0 eV": 0.13, "0 to 0.3 eV": 0.079, "0 to 1.5 eV": 0.76}, "shares_at_the_fermi_level_percent": {"Rh 4d": 37, "Al 3p": 15, "Fe 3d": 11, "the rest": 37}, "states_at_the_fermi_level_per_eV_per_atom_of_its_element": {"Fe 3d": 0.043, "Rh 4d": 0.073, "Al 3p": 0.12}}, "ground_state": {"method": "r²SCAN", "program": "our DFT code", "energy_above_hull_meV_per_atom": 0, "magnetic_order": "ferromagnetic"}, "notes_on_the_results": {"notes": ["Within 1.5 eV of the Fermi level the density of states, per eV and atom and averaged over about 0.1 eV, is highest (1.41) at +0.80 eV. Within 1.5 eV of the Fermi level it is lowest (0.073) at +0.30 eV."]}, "run_times": {"this_property": ["Our DFT code, r²SCAN single point with density of states (8 atoms, 486 k-points, 2,816-point k-mesh for the density of states, spin-polarised): 28 s on 16 vCPUs (AMD EPYC)."]}}